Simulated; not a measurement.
{"formula": "CrFeRu2", "space_group": "Amm2", "property": "electric field gradients and quadrupole couplings", "method": {"name": "r²SCAN", "program": "dft", "known_error": "In our tests on 74 crystals, none a known magnet or with a U, 83 quadrupole couplings lay typically 10% from the measured ones, but small ones can be far off, and in four salts with nearly degenerate d orbitals Fe's Mössbauer splittings were mostly 1.6 to 3 times too large."}, "notes": ["The gradients are for atoms at rest. Vzz is the tensor's principal value of largest size. A coupling is the size of eQVzz/h, for the isotope's tabulated quadrupole moment Q (Stone, IAEA, INDC(NDS)-0833, 2021). A site's number counts its element's sites in the structure's order.", "The gradients are those of the magnetic state, whose order, uneven filling of the orbitals or slight distortion can give a site a gradient or an asymmetry that the structure's symmetry forbids. Where it makes a site's atoms differ, the largest is given. An NQR line leaves out the hyperfine field of that order, which would split it.", "The remaining notes are on the crystal's structure and ground state.", "r²SCAN puts the magnetic metals Cr, Fe and Co too low in energy beside many of their compounds, so one that has been made can seem unstable, most of all where that element is among its competing phases.", "r²SCAN can give a metal moments that are too large, or that the real one lacks, and can choose the wrong order."], "caution": "Some of these results are doubtful; see the notes after them.", "structure": {"cell": {"a": 4.035, "b": 2.648, "c": 9.687}, "sites": [["Cr", "2a", 0, 0, 0], ["Fe", "2b", 0.5, 0, 0.1297], ["Ru", "2a", 0, 0, 0.7432], ["Ru", "2b", 0.5, 0, 0.3894]], "relaxed_in": "r²SCAN", "starting_structure": "a calculated one from the Alexandria database"}, "values": {"sites": {"Cr": {"Vzz_1e21_V_per_m2": 1.73, "asymmetry": 0.59, "Vzz_axis": "along b (towards a neighbouring Cr)", "isotope": "53Cr", "quadrupole_coupling_size_MHz": 6.26, "highest_NQR_line_MHz": 3.31}, "Fe": {"Vzz_1e21_V_per_m2": 3.3, "asymmetry": 0.46}, "Ru1": {"Vzz_1e21_V_per_m2": -1.82, "asymmetry": 0.68, "isotope": "101Ru", "quadrupole_coupling_size_MHz": 20.3, "highest_NQR_line_MHz": 5.66}, "Ru2": {"Vzz_1e21_V_per_m2": 1.67, "asymmetry": 0.39, "isotope": "101Ru", "quadrupole_coupling_size_MHz": 18.5, "highest_NQR_line_MHz": 5.41}}}, "ground_state": {"method": "r²SCAN", "program": "dft", "energy_above_hull_meV_per_atom": 166, "magnetic_order": "antiferromagnetic"}, "notes_on_the_results": {"notes": ["By Löwdin's projections, Cr's d orbitals hold 5.04 electrons, and dxy + dx²−y² − (dxz + dyz)/2 − dz² is −0.03, with z along the axis of Vzz. These counts move charge from anions to cations, so they compare only between sites with like neighbours, and to about 0.03 electron. A positive imbalance makes Vzz more positive, but uneven p orbitals, which aren't counted, often outweigh it.", "At Fe, Ru1 and Ru2, a coarser mesh of k-points may change the gradient by up to a quarter, or by 0.04 × 10²¹ V/m² where it is small.", "The remaining notes are on the crystal's structure and ground state.", "Another structure of this formula, one built by analogy in space group Fm-3m, lies 57 meV per atom below the crystal.", "In its magnetic order, a distortion strains the crystal by up to 0.7% and shifts atoms by up to 0.02 Å, which is averaged out in the structure that is given."]}, "run_times": {"this_property": ["r²SCAN single point with electric field gradients, 2 runs (8 atoms, spin-polarised): 2.2 min (1,760 k-points) and 3.1 min (3,640 k-points) on 16 vCPUs (Intel Xeon).", "r²SCAN single point (8 atoms, 864 k-points, spin-polarised): 85 s on 16 vCPUs (Intel Xeon).", "Together these used 1.8 vCPU-hours."]}}